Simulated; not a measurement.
{"material": "amorphous SiO₂/largely crystalline HfO₂ with an oxide layer of 75% Gd and 25% B", "family": "dipole layers between amorphous silica and largely crystalline hafnia", "design": {"dopant": "B", "codopant": "Gd", "share": 75}, "added_cations_1e14_per_cm2": {"B": 1.81, "Gd": 5.44}, "method": "Learned potentials made this structure. NEP89 quenched the two films, and PET-MAD relaxed them, and then, with every mass set to 25 u, melted the middle of the stack at 5000 K, held it at 3200 K for 4.5 ps, cooled it to 1400 K in 9 ps and then to 100 K, and relaxed it. r²SCAN in VASP at 420 eV (PAW, Γ point, dipole correction) then relaxed it for up to 12 steps, towards 0.12 eV/Å. Atoms tagged 0 stayed where the potentials put them, and those tagged 2 moved as one body. A threshold shift is the vacuum step of a blank, which is the same stack with a layer of HfO₂, less this stack's. The learned potential is poor for open 4f shells, so it melted Y in place of Gd, and only the DFT relaxation tells the two apart. There Gd is trivalent, with its 4f electrons held in the core, so their levels are left out of the gap. Our DFT code has no PAW file of Eu, Gd or Yb with 4f in the core, so VASP calculated these cells. The undoped ones are our DFT code's.", "check_against_measurements": "This method missed its check: for six elements, differences between mean shifts were 0.32 V off, where 0.25 was allowed and predicting no change gives 0.44. That supports a large change's direction, and not its size. The other quantities are unchecked. No measured shift was compared for B. Measured with Gd alone, in other stacks: about −0.35 V from a cap of unknown dose, though +0.11 V without the gate's silicon overlayer (Caraveo-Frescas et al., Applied Physics Letters, 2012).", "limits": "There is no silicon channel, gate metal or fixed charge, and the layer was put at the interface by hand. The potentials have no explicit long-range electrostatics. PET-MAD's energies favour large dipoles more than r²SCAN's do, so it probably exaggerates differences between layers. The slab's free faces can set its gap. The melt's height is fixed by an assumed volume for each oxide, which the added thickness mostly repeats.", "note": "This is one small glass. Its step scatters from glass to glass by 0.6 to 1.2 V, depending on the layer, so only the mean of many is a prediction. A state's shares are of its weight inside VASP's PAW spheres, and another division would give other shares.", "zero_of_the_shifts": "The blank only adds HfO₂ to HfO₂, which should shift nothing, yet its vacuum step lies 0.26 ± 0.05 V from that of the stack with no layer, for an unknown cause. So the zero of these shifts is unsure by about that much, and those from the blank were mostly more negative than the measured ones.", "threshold_shift_of_all_cells_V": {"mean": -0.361, "standard_error": 0.087, "cells": 128, "mean_from_the_stack_with_no_layer": -0.096}, "r2SCAN": {"vacuum_step_hafnia_less_silica_eV": -0.974, "slab_gap_eV": 4.337, "highest_filled_state_shares": {"O": 0.94, "Si": 0.01, "Hf": 0.03, "Gd": 0.02, "B": 0.0}, "lowest_empty_state_shares": {"O": 0.14, "Si": 0.0, "Hf": 0.86, "Gd": 0.0, "B": 0.0}, "threshold_shift_V": -0.922, "largest_force_left_eV_per_angstrom": 0.068, "dopants": {"B": {"effective_coordination_number": 2.95, "oxygen_bond_angstrom": 1.374, "share_of_its_oxygens_on_Si": 0.5, "share_of_its_oxygens_on_Hf": 0.5}, "Gd": {"effective_coordination_number": 5.61, "oxygen_bond_angstrom": 2.272, "share_of_its_oxygens_on_Si": 0.42, "share_of_its_oxygens_on_Hf": 0.65}}, "Si_O_Si_bridges": 39, "oxygens_on_one_Si": 18, "O_O_bonds": 0}, "structure_from_the_learned_potentials": {"cell_angstrom": [10.5, 10.5, 29.0], "elements": "O O O O Si Si O Si Si Si Si O O Si O O O O Si O O O Si O O O Si Si O Si Si Si Si O O O O Si O O O Si O Si O O O O Si O O O O O O Si Si O Si O O O O O Si O O O O Si O O Hf O O O O O O O O O O O O O O Hf O Hf O Hf O O Hf O O O O O Hf Hf O Hf O O O O O Hf O Hf Hf Hf O Hf O Hf O Hf O O O O O O Hf Hf Hf O Hf O O O Hf Hf Hf O O O O Hf Hf O O O O Gd B O O O O O Gd B O Gd O Gd O Gd Gd O", "tags": "11100110101111110100100100100100010101110111101110000011010011101010010111211112112221122211221212112121222222211222121212121112221211212112111211111111111111111111", "positions_angstrom": [[0.033, 1.19, 14.58], [8.992, 6.868, 11.418], [7.119, 8.539, 12.42], [1.158, 9.436, 7.306], [10.282, 9.322, 8.112], [5.306, 6.417, 9.983], [4.473, 9.807, 10.564], [3.871, 9.848, 6.62], [6.662, 5.66, 14.734], [7.702, 5.45, 6.572], [3.701, 0.248, 9.493], [5.189, 0.298, 13.208], [6.746, 1.476, 11.607], [9.42, 1.479, 13.439], [4.185, 2.34, 11.696], [5.126, 5.525, 14.182], [6.388, 6.367, 6.372], [2.134, 8.624, 10.312], [8.786, 3.986, 8.965], [4.925, 8.612, 6.45], [10.357, 4.29, 9.205], [4.45, 1.598, 8.942], [5.206, 7.167, 7.133], [2.143, 1.072, 12.732], [5.641, 7.363, 8.698], [8.546, 9.056, 5.532], [3.497, 8.564, 11.141], [4.771, 2.083, 7.428], [7.656, 3.997, 5.837], [1.26, 4.564, 9.943], [1.164, 9.407, 5.694], [3.706, 4.853, 8.028], [9.131, 0.048, 5.935], [4.773, 5.021, 9.291], [3.899, 6.18, 7.093], [8.157, 3.345, 10.255], [9.299, 10.493, 7.565], [7.485, 7.0, 12.056], [3.066, 4.03, 18.103], [5.501, 2.986, 16.576], [9.624, 7.906, 7.652], [2.608, 2.009, 11.491], [0.616, 7.688, 12.831], [3.64, 5.291, 14.788], [10.478, 5.464, 13.311], [0.422, 7.996, 5.286], [2.378, 0.907, 10.232], [6.594, 6.25, 10.935], [5.482, 1.778, 12.53], [3.931, 3.467, 7.197], [6.352, 2.299, 7.296], [4.395, 0.877, 6.385], [0.125, 0.099, 5.229], [2.744, 9.601, 5.435], [10.126, 9.044, 15.706], [1.009, 6.531, 14.014], [9.46, 7.758, 6.016], [10.171, 9.701, 9.694], [7.792, 2.586, 6.643], [8.871, 6.288, 5.796], [2.513, 6.0, 13.84], [5.643, 2.679, 13.887], [9.805, 1.098, 11.91], [8.246, 1.367, 5.653], [4.676, 2.664, 15.256], [8.867, 2.793, 7.854], [6.507, 6.608, 16.042], [2.251, 5.004, 8.727], [7.91, 5.144, 8.177], [10.413, 6.404, 11.959], [3.472, 9.816, 8.208], [1.823, 3.348, 10.912], [1.727, 2.475, 18.372], [8.404, 6.059, 20.136], [1.454, 9.495, 23.769], [3.437, 3.711, 14.938], [0.528, 9.498, 19.659], [0.345, 6.022, 19.523], [3.078, 7.798, 18.179], [6.696, 5.996, 23.771], [8.6, 0.602, 17.95], [0.43, 2.406, 19.869], [1.768, 7.744, 21.952], [9.512, 9.5, 23.719], [9.508, 6.004, 23.726], [8.434, 2.388, 20.069], [0.657, 6.862, 15.558], [5.549, 0.747, 23.34], [4.299, 4.254, 21.759], [8.141, 6.0, 22.25], [5.99, 0.345, 18.616], [4.329, 7.556, 19.698], [4.298, 0.747, 21.754], [7.024, 4.249, 21.956], [3.358, 10.206, 14.304], [7.023, 0.748, 21.955], [0.606, 7.965, 17.594], [4.254, 6.007, 23.717], [5.465, 5.807, 19.342], [7.373, 9.742, 16.065], [5.552, 4.248, 23.343], [4.431, 0.932, 19.659], [7.022, 7.748, 21.958], [4.279, 4.224, 19.657], [1.772, 0.747, 21.952], [9.551, 0.748, 21.765], [9.51, 2.498, 23.72], [6.697, 9.498, 23.772], [1.769, 4.251, 21.946], [2.886, 9.496, 22.235], [4.255, 9.499, 23.709], [9.773, 0.728, 19.643], [9.31, 0.379, 15.974], [0.306, 0.746, 23.346], [9.55, 4.251, 21.766], [5.548, 7.748, 23.344], [3.444, 6.039, 16.202], [0.307, 4.247, 23.347], [4.942, 8.9, 14.675], [0.304, 7.745, 23.35], [3.44, 9.519, 20.022], [1.453, 5.993, 23.77], [8.36, 9.532, 20.064], [1.453, 2.5, 23.763], [3.066, 5.992, 20.128], [8.238, 4.24, 18.166], [7.331, 9.455, 18.132], [2.889, 5.998, 22.238], [8.139, 9.498, 22.248], [4.256, 2.499, 23.708], [9.665, 4.216, 19.548], [6.697, 2.498, 23.767], [8.554, 7.813, 18.079], [5.773, 8.138, 18.327], [8.141, 2.498, 22.246], [9.825, 7.725, 19.634], [2.888, 2.5, 22.233], [3.031, 2.484, 20.143], [5.536, 2.707, 19.55], [9.551, 7.745, 21.765], [7.514, 4.365, 15.182], [1.977, 9.633, 18.086], [6.672, 9.652, 14.001], [4.298, 7.747, 21.756], [8.293, 2.26, 15.923], [3.102, 0.847, 18.161], [0.588, 0.767, 17.663], [1.775, 5.837, 17.839], [8.16, 3.185, 14.915], [4.232, 7.136, 10.964], [0.474, 3.999, 17.885], [7.491, 6.277, 13.494], [3.909, 1.257, 15.333], [0.945, 5.862, 10.867], [7.086, 2.386, 17.95], [0.239, 8.017, 16.272], [8.717, 2.937, 13.669], [7.226, 6.099, 18.135], [8.32, 0.342, 13.968], [0.937, 9.835, 11.547], [2.676, 9.366, 16.054], [8.343, 1.254, 10.307], [4.524, 7.868, 16.448], [3.028, 8.994, 12.649]]}, "structure_after_r2SCAN": {"cell_angstrom": [10.5, 10.5, 29.0], "elements": "O O O O Si Si O Si Si Si Si O O Si O O O O Si O O O Si O O O Si Si O Si Si Si Si O O O O Si O O O Si O Si O O O O Si O O O O O O Si Si O Si O O O O O Si O O O O Si O O Hf O O O O O O O O O O O O O O Hf O Hf O Hf O O Hf O O O O O Hf Hf O Hf O O O O O Hf O Hf Hf Hf O Hf O Hf O Hf O O O O O O Hf Hf Hf O Hf O O O Hf Hf Hf O O O O Hf Hf O O O O Gd B O O O O O Gd B O Gd O Gd O Gd Gd O", "tags": "11100110101111110100100100100100010101110111101110000011010011101010010111211112112221122211221212112121222222211222121212121112221211212112111211111111111111111111", "positions_angstrom": [[-0.021, 1.125, 14.502], [8.976, 6.841, 11.29], [7.11, 8.442, 12.382], [1.158, 9.436, 7.306], [10.282, 9.322, 8.112], [5.291, 6.394, 9.96], [4.454, 9.78, 10.546], [3.871, 9.848, 6.62], [6.639, 5.556, 14.569], [7.702, 5.45, 6.572], [3.694, 0.248, 9.49], [5.17, 0.248, 13.1], [6.734, 1.406, 11.485], [9.374, 1.438, 13.355], [4.191, 2.32, 11.643], [5.114, 5.398, 13.98], [6.388, 6.367, 6.372], [2.114, 8.604, 10.248], [8.786, 3.986, 8.965], [4.925, 8.612, 6.45], [10.363, 4.248, 9.186], [4.45, 1.598, 8.942], [5.206, 7.167, 7.133], [2.167, 1.056, 12.727], [5.641, 7.363, 8.698], [8.546, 9.056, 5.532], [3.468, 8.533, 11.088], [4.771, 2.083, 7.428], [7.656, 3.997, 5.837], [1.263, 4.54, 9.92], [1.164, 9.407, 5.694], [3.706, 4.853, 8.028], [9.131, 0.048, 5.935], [4.778, 4.999, 9.272], [3.899, 6.18, 7.093], [8.163, 3.34, 10.251], [9.299, 10.493, 7.565], [7.489, 6.926, 11.976], [2.893, 3.821, 17.881], [5.408, 3.087, 16.452], [9.624, 7.906, 7.652], [2.609, 2.0, 11.479], [0.58, 7.628, 12.748], [3.617, 5.153, 14.568], [10.451, 5.38, 13.16], [0.422, 7.996, 5.286], [2.366, 0.898, 10.223], [6.579, 6.181, 10.883], [5.495, 1.718, 12.437], [3.931, 3.467, 7.197], [6.352, 2.299, 7.296], [4.395, 0.877, 6.385], [0.125, 0.099, 5.229], [2.744, 9.601, 5.435], [9.989, 8.898, 15.475], [0.995, 6.43, 13.869], [9.46, 7.758, 6.016], [10.159, 9.698, 9.686], [7.792, 2.586, 6.643], [8.871, 6.288, 5.796], [2.496, 5.908, 13.646], [5.69, 2.596, 13.808], [9.806, 1.111, 11.828], [8.246, 1.367, 5.653], [4.66, 2.61, 15.13], [8.867, 2.793, 7.854], [6.433, 6.576, 15.81], [2.251, 5.004, 8.727], [7.91, 5.144, 8.177], [10.383, 6.368, 11.846], [3.472, 9.816, 8.208], [1.821, 3.338, 10.901], [1.559, 2.294, 18.164], [8.245, 5.89, 19.935], [1.281, 9.309, 23.554], [3.391, 3.57, 14.66], [0.356, 9.343, 19.473], [0.172, 5.861, 19.3], [2.923, 7.631, 17.981], [6.524, 5.81, 23.556], [8.46, 0.42, 17.807], [0.263, 2.219, 19.658], [1.596, 7.558, 21.737], [9.339, 9.314, 23.504], [9.335, 5.818, 23.511], [8.266, 2.198, 19.897], [0.629, 6.744, 15.411], [5.376, 0.561, 23.125], [4.126, 4.068, 21.544], [7.968, 5.814, 22.034], [5.807, 0.149, 18.43], [4.161, 7.358, 19.497], [4.126, 0.561, 21.539], [6.852, 4.063, 21.741], [3.337, 10.176, 14.219], [6.85, 0.562, 21.74], [0.439, 7.862, 17.416], [4.082, 5.821, 23.502], [5.252, 5.613, 19.074], [7.29, 9.64, 15.919], [5.38, 4.062, 23.128], [4.253, 0.754, 19.463], [6.85, 7.562, 21.743], [4.089, 4.036, 19.442], [1.599, 0.561, 21.736], [9.378, 0.562, 21.55], [9.338, 2.312, 23.505], [6.525, 9.312, 23.556], [1.596, 4.065, 21.731], [2.714, 9.31, 22.02], [4.083, 9.313, 23.494], [9.617, 0.554, 19.482], [9.271, 0.265, 15.871], [0.133, 0.56, 23.131], [9.377, 4.065, 21.551], [5.376, 7.562, 23.129], [3.402, 5.845, 16.008], [0.134, 4.061, 23.132], [4.886, 8.876, 14.551], [0.131, 7.559, 23.135], [3.253, 9.333, 19.815], [1.28, 5.807, 23.555], [8.193, 9.342, 19.872], [1.281, 2.314, 23.548], [2.895, 5.797, 19.917], [8.129, 4.041, 18.017], [7.193, 9.285, 17.967], [2.716, 5.812, 22.023], [7.966, 9.312, 22.033], [4.083, 2.313, 23.493], [9.535, 4.049, 19.367], [6.524, 2.312, 23.552], [8.398, 7.644, 17.883], [5.636, 7.98, 18.198], [7.968, 2.312, 22.031], [9.65, 7.554, 19.437], [2.715, 2.314, 22.018], [2.842, 2.311, 19.939], [5.332, 2.513, 19.377], [9.378, 7.559, 21.55], [7.485, 4.3, 15.142], [1.839, 9.448, 17.928], [6.637, 9.596, 13.916], [4.125, 7.561, 21.541], [8.197, 2.119, 15.801], [2.917, 0.676, 17.988], [0.422, 0.583, 17.424], [1.621, 5.663, 17.6], [8.099, 3.101, 14.84], [4.212, 7.107, 10.935], [0.308, 3.81, 17.692], [7.538, 6.119, 13.359], [3.97, 1.169, 15.293], [0.951, 5.872, 10.78], [6.938, 2.204, 17.815], [0.122, 7.906, 16.081], [8.677, 2.894, 13.598], [7.067, 5.883, 17.889], [8.279, 0.274, 13.82], [0.9, 9.793, 11.556], [2.564, 9.274, 15.894], [8.364, 1.213, 10.182], [4.423, 7.735, 16.265], [2.976, 8.956, 12.592]]}, "run_times": ["melt and quench of 2 cells with the learned potential PET-MAD, 64 runs (164 atoms): 2,567 to 9,556 s each on 4 vCPUs (AMD EPYC, Intel Xeon).", "r²SCAN relaxation in VASP, 128 runs (164 atoms): 756 to 5,720 s each on 16 vCPUs (AMD EPYC, Intel Xeon).", "HSE06 single point in VASP, 4 runs (164 atoms): 1,456 to 2,248 s each on 16 vCPUs (AMD EPYC, Intel Xeon)."]}